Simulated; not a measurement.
{"formula": "SrAl4O7", "space_group": "C2/c", "property": "Seebeck coefficient against doping and temperature", "of": {"carriers": "electrons"}, "method": {"name": "Boltzmann equation at a constant relaxation time, on HSE06's bands with spin–orbit coupling, as our own script fitted them to its levels and r²SCAN's", "program": "The DFT code and BoltzTraP2 26.3.1", "known_error": "In our only tests with gaps over 1 eV in r²SCAN, on three oxides and TiCoSb, whose gaps reach 2.2 eV, it fell short of all 14 measured coefficients, typically by a third."}, "notes": ["BoltzTraP2 interpolated the bands from 202 k-points that symmetry leaves distinct, and misses further points near the edges by about 1 meV.", "Each mass is that of one parabolic band with as many electrons and the same conductivity or Seebeck coefficient.", "The values without an axis are for grains of all orientations side by side. In so low a symmetry the axes are the conductivity's principal ones, which are found anew at each doping and temperature.", "While one sign of carrier conducts, the coefficient depends on how the relaxation time changes with energy, and not on its length. The second set of values has scattering in proportion to the density of states, which in doped crystals missed measurements by more, nearly always falling short, and sometimes had the wrong sign.", "The highest power factor is sought among the dopings of 10¹⁷ to 10²¹ per cm³ that give the coefficient the carriers' own sign, and leave the Fermi level within 0.5 eV of the gap.", "Doping only moves the Fermi level in the static crystal's bands, which is crude at 10²¹ per cm³. Phonon drag and polarons are left out, and whether the crystal can be so doped or so heated isn't calculated.", "The remaining notes are on the crystal's structure and ground state.", "The gap in r²SCAN is typically 20 to 30% too narrow, by our tests."], "caution": "Some of these results are doubtful; see the notes after them.", "values": {"net_doping_per_cm3": [1e+18, 1e+19, 1e+20, 1e+21], "seebeck_coefficient_microvolt_per_K": {"300 K": [-386, -196, -60, null], "600 K": [-475, -280, -111, null], "900 K": [-529, -332, -151, null]}, "seebeck_coefficient_with_scattering_by_density_of_states_microvolt_per_K": {"300 K": [-337, -155, -38, null], "600 K": [-428, -235, -77, null], "900 K": [-480, -284, -111, null]}, "seebeck_coefficient_by_axis_microvolt_per_K": {"best conducting": {"300 K": [-386, -196, -60, null], "600 K": [-476, -281, -112, null], "900 K": [-529, -333, -152, null]}, "second": {"300 K": [-386, -196, -60, null], "600 K": [-476, -281, -111, null], "900 K": [-529, -332, -151, null]}, "third": {"300 K": [-385, -196, -59, null], "600 K": [-475, -280, -110, null], "900 K": [-528, -331, -150, null]}}, "conductivity_over_relaxation_time_1e18_per_ohm_m_s": {"300 K": [0.064, 0.64, 6.2, null], "600 K": [0.063, 0.63, 6.1, null], "900 K": [0.062, 0.61, 6.0, null]}, "conductivity_over_relaxation_time_by_axis_1e18_per_ohm_m_s": {"best conducting": {"300 K": [0.067, 0.67, 6.4, null], "600 K": [0.066, 0.65, 6.4, null], "900 K": [0.064, 0.64, 6.3, null]}, "second": {"300 K": [0.063, 0.63, 6.1, null], "600 K": [0.062, 0.62, 6.0, null], "900 K": [0.061, 0.6, 5.9, null]}, "third": {"300 K": [0.063, 0.63, 6.0, null], "600 K": [0.061, 0.61, 5.9, null], "900 K": [0.06, 0.6, 5.8, null]}}, "fermi_level_above_the_conduction_band_bottom_eV": {"300 K": [-0.05, 0.02, 0.17, null], "600 K": [-0.15, -0.03, 0.16, null], "900 K": [-0.28, -0.1, 0.14, null]}, "conductivity_mass_in_electron_masses": {"300 K": [0.44, 0.44, 0.46, null], "600 K": [0.45, 0.45, 0.46, null], "900 K": [0.46, 0.46, 0.47, null]}, "seebeck_mass_in_electron_masses": {"300 K": [0.43, 0.43, 0.44, null], "600 K": [0.43, 0.44, 0.44, null], "900 K": [0.44, 0.44, 0.44, null]}, "highest_power_factor_over_relaxation_time_1e10_W_per_m_K2_s": {"300 K": 2.7, "600 K": 7.6, "900 K": 14}, "doping_at_that_power_factor_per_cm3": {"300 K": 3e+19, "600 K": 7e+19, "900 K": 1e+20}, "seebeck_coefficient_at_that_power_factor_microvolt_per_K": {"300 K": -131, "600 K": -132, "900 K": -136}, "gap_of_these_bands_eV": 5.55}, "structure": {"cell": {"a": 13.058, "b": 9.03, "c": 5.549, "beta": 106.17}, "sites": [["Sr", "4e", 0, 0.1894, 0.25], ["Al", "8f", 0.1214, 0.4402, 0.7654], ["Al", "8f", 0.1686, 0.0867, 0.7941], ["O", "4e", 0, 0.4749, 0.25], ["O", "8f", 0.119, 0.0377, 0.045], ["O", "8f", 0.1249, 0.259, 0.6704], ["O", "8f", 0.1903, 0.445, 0.097]], "relaxed_in": "r²SCAN", "starting_structure": "a measured one from the Crystallography Open Database"}, "ground_state": {"method": "r²SCAN", "program": "dft", "energy_above_hull_meV_per_atom": 12, "magnetic_order": "none"}, "notes_on_the_results": {"notes": ["The bands are r²SCAN's, corrected by a fit to HSE06's own levels at 36 k-points. Near the edges the fit misses a point that is left out of it by about 1 meV, on average.", "The bands have a gap of 5.55 eV, against a gap of 4.48 eV in r²SCAN with spin–orbit coupling.", "Within 0.3 eV of their bottom, the conduction bands have minima at Γ (one valley).", "A null Seebeck coefficient at one doping is where the Fermi level would lie over 0.5 eV beyond the gap, which wasn't calculated."]}, "run_times": {"this_property": ["r²SCAN+SOC single point with band energies, 6 runs (24 atoms, 32 k-points): from 35 s (bands at 6 k-points) to 2.2 min (bands at 73 k-points) on 16 vCPUs, summing to 8.3 min.", "Gaussian-process model of a hybrid's correction to the bands, 3 runs: 1 to 2 s each on 4 vCPUs (AMD EPYC), summing to 4 s.", "HSE06+SOC single point with band energies, 2 runs (24 atoms, 12 k-points, light settings): 9.8 min (bands at 12 k-points) and 17 min (bands at 18 k-points) on 16 vCPUs (AMD EPYC).", "BoltzTraP2, band interpolation and Boltzmann transport (24 atoms, 9 bands, 202 irreducible k-points): 4 s on 4 vCPUs (AMD EPYC).", "BoltzTraP2, band interpolation and search for valleys (24 atoms, 9 bands, 202 irreducible k-points): 2 s on 4 vCPUs (AMD EPYC).", "Together these used 9.2 vCPU-hours."]}}